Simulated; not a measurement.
{"formula": "CaAuGa3", "space_group": "I4mm", "property": "relaxed structure and formation energy", "method": {"name": "r²SCAN", "program": "our DFT code", "known_error": "On alloys and other crystals with few anions or none in our tests, it missed measured formation enthalpies by 0.05 eV per atom and volumes by 1.5% on average. Its competing phases and elements may have used one too. Put on one zero, their energies agreed within 0.13 meV per atom in nine of ten, but about one magnetic run in fifty ended in another state."}, "notes": ["A learned potential took the relaxation's first steps, and DFT finished it. No distortion of lower symmetry was looked for, except any that an order of spins or orbitals brings, so the crystal may be unstable against one.", "The values with spin–orbit coupling rest on a further run, with no atom moved. All the others leave it out. In our tests on six compounds, our DFT code and VASP differed by 0.01 eV per atom on average in the coupling's effect on the formation energy.", "The hull is built from a list of measured and predicted phases of these elements, in the same method. Most of those were relaxed by a learned potential and then loosely by DFT, which in a few left the potential's cell as it was.", "In our tests the cohesive energies of 22 transition metals missed by 0.4 eV per atom on average, and a compound carries its elements' errors in proportion.", "The states at the Fermi level are averaged over about 0.1 eV.", "A label such as Ga1 counts that element's sites, in the structure's order.", "The formation energy is relative to fcc Ca, fcc Au and α-Ga."], "values": {"formation_energy_eV_per_atom": -0.557, "energy_above_hull_meV_per_atom": 0, "cohesive_energy_eV_per_atom": 3.36, "band_gap_eV": 0.0, "states_at_fermi_level_per_eV_per_atom": 0.33, "unenhanced_sommerfeld_coefficient_mJ_per_K2_per_mol_of_atoms": 0.78, "density_g_per_cm3": 7.49, "volume_Å3_per_atom": 19.77, "magnetic_order": "none", "formation_energy_with_spin_orbit_eV_per_atom": -0.569, "band_gap_with_spin_orbit_eV": 0.0, "states_at_fermi_level_with_spin_orbit_per_eV_per_atom": 0.33, "dimensions_of_bonding": 3, "is_polar": true, "nearest_neighbours_Å": {"Au–Ga": 2.52, "Ga–Ga": 2.61, "Ca–Au": 3.19}, "neighbours": {"Ca": "4 Au at 3.19 Å and 12 Ga (4 at 3.21, 4 at 3.53 and 4 at 3.54 Å)", "Au": "5 Ga (1 at 2.52 and 4 at 2.64 Å) and 4 Ca at 3.19 Å", "Ga1": "1 Au at 2.52 Å, 4 Ga at 2.61 Å and 4 Ca at 3.21 Å", "Ga2": "6 Ga (2 at 2.61 and 4 at 2.94 Å), 2 Au at 2.64 Å and 4 Ca (2 at 3.53 and 2 at 3.54 Å) [distorted cuboctahedron]"}, "lowest_mixture_of_other_formulas": [{"formula": "Ca2Au3Ga5", "space_group": "Ibam", "share_of_atoms": 0.5, "formation_energy_eV_per_atom": -0.584, "structure_is_from": "Alexandria"}, {"formula": "Ca2AuGa7", "space_group": "P4mm", "share_of_atoms": 0.5, "formation_energy_eV_per_atom": -0.498, "structure_is_from": "the Materials Project"}], "energy_above_that_mixture_meV_per_atom": -16}, "structure": {"cell": {"a": 4.155, "c": 11.453}, "sites": [["Ca", "2a", 0, 0, 0], ["Au", "2a", 0, 0, 0.3919], ["Ga", "2a", 0, 0, 0.6121], ["Ga", "4b", 0, 0.5, 0.2495]], "relaxed_in": "r²SCAN", "before_relaxation": {"source": "a guess, made by putting other elements into another crystal's structure, and relaxing or resizing it with learned potentials", "space_group": "I4mm", "cell": {"a": 4.169, "c": 11.374}, "sites": [["Ca", "2a", 0, 0, 0], ["Au", "2a", 0, 0, 0.39], ["Ga", "2a", 0, 0, 0.6126], ["Ga", "4b", 0, 0.5, 0.2503]]}}, "notes_on_the_results": {"notes": ["Another structure of this formula, one built by analogy with a form of CaCuGa₃, in space group Cmcm, lies 3 meV per atom below the crystal, which counts as a tie, and has nearly the same volume.", "The relaxed crystal is itself among the listed phases, one built by analogy with a form of CaAuAl₃.", "No moments survive from a start with parallel spins."]}, "run_times": {"relaxation_and_ground_state": ["The learned potential PET-MAD, first guess at the structure, which DFT may not use (5 atoms): 11 s on 4 vCPUs (Intel Xeon).", "Our DFT code, r²SCAN single point, 4 runs (5 atoms): from 8 s (400 k-points, light settings) to 12 s (400 k-points, spin-polarised, light settings) on 4 vCPUs (AMD EPYC), summing to 43 s.", "Our DFT code, r²SCAN relaxation, 2 runs (5 atoms, 6 steps): 18 s (400 k-points) and 28 s (864 k-points) on 4 vCPUs (AMD EPYC).", "Our DFT code, r²SCAN single point with band energies (5 atoms, 512 k-points, bands at 187 k-points): 25 s on 4 vCPUs (AMD EPYC).", "Our DFT code, r²SCAN single point with density of states (5 atoms, 243 k-points, 1,944-point k-mesh for the density of states): 17 s on 4 vCPUs (AMD EPYC).", "Our DFT code, r²SCAN+SOC single point with density of states (5 atoms, 243 k-points, 1,944-point k-mesh for the density of states): 20 s on 16 vCPUs (AMD EPYC).", "Together these used 15 vCPU-minutes."]}}